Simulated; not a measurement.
{"formula": "Cs3AgMn2Br8", "space_group": "P-3m1", "property": "relaxed structure and formation energy", "method": {"name": "r²SCAN+U+rVV10 (U = 1.7 eV on Mn)", "program": "dft", "known_error": "On oxides and halides with a U in our tests, it missed measured formation enthalpies by 0.03 eV per atom and volumes by 2% on average. Its competing phases and elements may have used any of our builds. Put on one zero, their energies agreed within 0.13 meV per atom in nine of ten, but about one magnetic run in fifty ended in another state."}, "notes": ["A learned potential took the relaxation's first steps, and DFT finished it. No distortion of lower symmetry was looked for, except any that an order of spins or orbitals brings, so the crystal may be unstable against one.", "The hull is built from a list of measured and predicted phases of these elements, in the same method. Most of those were relaxed by a learned potential and then loosely by DFT, which in a few left the potential's cell as it was.", "The energies of the metals with a U, and of O₂, F₂ and Cl₂, each have a shift that is fitted to measured formation enthalpies.", "A label such as Cs1 counts that element's sites, in the structure's order.", "The formation energy is relative to bcc Cs, fcc Ag, Mn's fitted energy and solid Br₂.", "Our list of phases has no other structure of this formula, so none was compared.", "Its gap is called direct or indirect in the zone of the magnetic cell, which is twice as large as the crystal's primitive cell and folds its bands.", "In our tests on five chlorides and bromides, the gap in r²SCAN with a U was up to 1.5 eV too narrow.", "r²SCAN+U+rVV10 can choose the wrong magnetic order, or give one to a crystal that really has none."], "structure": {"cell": {"a": 7.633, "c": 9.996}, "sites": [["Cs", "1a", 0, 0, 0], ["Cs", "2d", "1/3", "2/3", 0.3839], ["Ag", "1b", 0, 0, 0.5], ["Mn", "2d", "1/3", "2/3", 0.7952], ["Br", "2d", "1/3", "2/3", 0.0396], ["Br", "6i", 0.1624, 0.8376, 0.6849]], "relaxed_in": "r²SCAN+U+rVV10 (U = 1.7 eV on Mn)", "before_relaxation": {"source": "a calculated one from the Alexandria database", "space_group": "P-3m1", "cell": {"a": 7.875, "c": 10.166}, "sites": [["Cs", "1a", 0, 0, 0], ["Cs", "2d", "1/3", "2/3", 0.3694], ["Ag", "1b", 0, 0, 0.5], ["Mn", "2d", "1/3", "2/3", 0.7811], ["Br", "2d", "1/3", "2/3", 0.0204], ["Br", "6i", 0.1646, 0.8354, 0.681]]}}, "values": {"formation_energy_eV_per_atom": -1.474, "energy_above_hull_meV_per_atom": 57, "band_gap_eV": 3.03, "gap_is_direct": false, "least_direct_gap_eV": 3.05, "density_g_per_cm3": 4.13, "volume_Å3_per_atom": 36.03, "magnetic_order": "antiferromagnetic", "kind_of_order_is_decided_in_this_method": true, "net_moment_μB_per_formula_unit": 0.0, "dimensions_of_bonding": 3, "is_polar": false, "nearest_neighbours_Å": {"Mn–Br": 2.44, "Ag–Br": 2.83, "Cs–Br": 3.44}, "neighbours": {"Cs1": "12 Br (6 at 3.81 and 6 at 4.42 Å) [distorted CsBr₁₂ icosahedron]", "Cs2": "10 Br (1 at 3.44, 3 at 3.76 and 6 at 3.88 Å)", "Ag": "6 Br at 2.83 Å [AgBr₆ octahedron, angles 82 to 98°]", "Mn": "4 Br (1 at 2.44 and 3 at 2.51 Å) [MnBr₄ tetrahedron, angles 102 to 116°]", "Br1": "1 Mn at 2.44 Å and 4 Cs (1 at 3.44 and 3 at 4.42 Å)", "Br2": "1 Mn at 2.51 Å, 1 Ag at 2.83 Å (Mn–Br–Ag 165°) and 4 Cs (1 at 3.76, 1 at 3.81 and 2 at 3.88 Å)"}, "lowest_mixture_of_other_formulas": [{"formula": "CsMnBr3", "space_group": "P6_3/mmc", "share_of_atoms": 0.714, "formation_energy_eV_per_atom": -1.643, "structure_is_from": "the Materials Project"}, {"formula": "CsAgBr2", "space_group": "Cmcm", "share_of_atoms": 0.286, "formation_energy_eV_per_atom": -1.254, "structure_is_from": "the Materials Project"}], "energy_above_that_mixture_meV_per_atom": 57}, "notes_on_the_results": {"notes": ["Through its 6 Br, Ag shares corners with 6 Mn. Through its 4 Br, Mn shares corners with 3 Ag. That count leaves out Cs.", "Occupations of the d shells' natural orbitals, out of 1 for each spin, with U = 1.7 eV on Mn: Mn, majority 1.00 × 2, 0.99 × 3 and minority 0.08 × 3, 0.04 × 2."]}, "run_times": {"relaxation_and_ground_state": ["The learned potential PET-OMat, first guess at the structure, which DFT may not use (14 atoms): 8 s on 4 vCPUs (AMD EPYC).", "r²SCAN+U+rVV10 single point, 7 runs (spin-polarised): from 15 s (14 atoms, 18 k-points, light settings) to 33 s (28 atoms, 9 k-points, light settings) on 4 vCPUs (Intel Xeon), summing to 2.6 min.", "r²SCAN+U+rVV10 single point, 4 runs (28 atoms, spin-polarised, light settings): from 18 s (18 k-points) to 22 s (24 k-points) on 16 vCPUs (Intel Xeon), summing to 79 s.", "r²SCAN+U+rVV10 relaxation, 5 runs (spin-polarised): from 10 s (14 atoms, 18 k-points, 7 steps) to 57 s (28 atoms, 72 k-points, 2 steps) on 16 vCPUs, summing to 2.6 min.", "r²SCAN+U+rVV10 single point with band energies, 2 runs (28 atoms, 72 k-points, spin-polarised): 72 s (bands at 21 k-points) and 83 s (bands at 43 k-points) on 16 vCPUs (Intel Xeon).", "Together these used 1.9 vCPU-hours."]}}